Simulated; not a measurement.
{"formula": "InAlF6", "space_group": "P-31c", "property": "band gap under pressure", "method": {"name": "r²SCAN, from cells of slightly less and more volume with the shape and atoms relaxed, at 0 K", "program": "dft", "known_error": "In our tests of r²SCAN on nine mostly stiff crystals without moments, the gap's dE/d ln V was on average 1.0 eV from the measured one and its dE/dP 7 meV per GPa, though a soft crystal's error per GPa can be many times that."}, "notes": ["The remaining notes are on the crystal's structure and ground state.", "The gap of a halide in r²SCAN is typically 25 to 35% too narrow, by our tests."], "caution": "Some of these results are doubtful; see the notes after them.", "structure": {"cell": {"a": 4.924, "c": 9.149}, "sites": [["In", "2c", "1/3", "2/3", 0.25], ["Al", "2b", 0, 0, 0], ["F", "12i", 0.0169, 0.3074, 0.1147]], "relaxed_in": "r²SCAN", "starting_structure": "a calculated one from the Alexandria database"}, "values": {"gap_slope_with_pressure_meV_per_GPa": 41.6, "gap_slope_with_log_volume_eV": -1.87, "least_direct_gap_slope_with_log_volume_eV": null, "hydrostatic_bulk_modulus_GPa": 45.0}, "ground_state": {"method": "r²SCAN", "program": "dft", "energy_above_hull_meV_per_atom": 10, "band_gap_eV": 6.13, "magnetic_order": "none"}, "notes_on_the_results": {"notes": ["With 2% less and more volume (steps of 0.02 in ln V), and the shape and atoms relaxed, the pressure changes by +0.95 and −0.85 GPa, which is a bulk modulus of 45.0 GPa. Each 1% of volume changes a by 0.44% and c by 0.11%.", "The r²SCAN gap changes by +37 meV when squeezed and by −38 meV when stretched, so dE/d ln V is −1.87 eV and dE/dP is 41.6 meV per GPa.", "The least direct gap changes by +63 meV when squeezed and by −73 meV when stretched. Those make no single slope. The squeezed side alone gives a dE/d ln V of −3.14 eV and the stretched side −3.64, and neither counts as a result.", "The remaining notes are on the crystal's structure and ground state.", "Another structure of this formula, one from Alexandria in space group R-3, lies 10 meV per atom below the crystal."]}, "run_times": {"this_property": ["r²SCAN relaxation in a fixed cell, 5 runs (16 atoms, 256 k-points): from 6 s (1 step) to 12 s (4 steps) on 16 vCPUs (AMD EPYC), summing to 47 s.", "r²SCAN single point with band energies, 3 runs (16 atoms, 75 k-points, bands at 26 k-points): 7 to 11 s each on 4 vCPUs (AMD EPYC), summing to 28 s.", "Together these used 14 vCPU-minutes."]}}